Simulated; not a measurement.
{"formula": "Na3LiNp2S6", "space_group": "C2/m", "property": "orbital make-up of the electronic states", "method": {"name": "r²SCAN, with Löwdin's projections of the states", "program": "our DFT code", "known_error": "In our tests on 61 crystals, our DFT code and VASP agreed within 0.05 eV on a centre and 1 point on a share nine times in ten, but another choice of orbitals often changes a share by 10 to 60% of itself, and typically moves a centre by 0.1 eV, or by 0.3 for an early metal's d and 0.7 for a metal's p."}, "notes": ["Our DFT code projects the states on free atoms' orbitals, made orthogonal by Löwdin's method, and our own script averages over energy, so counts and shares are approximate.", "A shell's centre is the mean energy of the middle 80% of its filled states, over all its element's atoms, and its marks are the means around their 10% and 90% points. Its count includes its share of the bonds, so a formally empty shell has one too.", "Energies are from the valence-band top, and states are counted down to −12 eV, or −17 for Np 6d and S 3p. A shell may have gaps between its marks, so its centre is a mean and needn't be a level. Weight in a distant band can pull a mark far out, and the centre too.", "In reality the 5f states of Np are much changed by spin–orbit coupling and by correlation, which are left out, so their figures are only a rough guide.", "The shares of the highest filled and the lowest empty state are means over any states that are degenerate with them. Those within 0.3 eV can differ, since a flatter band nearby can outweigh that state.", "The rest of the states lies in shells that aren't named, such as most elements' outer s, or in no orbital, as between the atoms. Most metals' empty p shells aren't projected on, so their neighbours' counts and shares take in part of that weight.", "The d shell of Np is wide enough to take in part of the neighbours' states, so its weight in the filled states can be too high.", "The remaining notes are on the crystal's structure and ground state.", "A partly filled 5f shell has several states in r²SCAN, and a calculation can end in one that is up to 0.1 eV per atom above the lowest, with another gap and another ranking of the magnetic orders.", "The ground state's moments on neptunium are the spins alone, without the orbital moments that spin–orbit coupling brings. The real moments on neptunium, and their order, may be quite different, or they may vanish.", "r²SCAN puts the filled 5f levels of neptunium too high and the empty ones too low, so the real gap may be much wider than r²SCAN's.", "With spin–orbit coupling a gap in r²SCAN is usually too narrow, so it needn't be nearer the real one than the gap without.", "r²SCAN can choose the wrong magnetic order, or give one to a crystal that really has none."], "structure": {"cell": {"a": 6.886, "b": 11.918, "c": 6.956, "beta": 109.24}, "sites": [["Na", "2a", 0, 0, 0], ["Na", "4g", 0, 0.3386, 0], ["Li", "2d", 0, 0.5, 0.5], ["Np", "4h", 0, 0.167, 0.5], ["S", "4i", 0.2311, 0, 0.7272], ["S", "8j", 0.2482, 0.3276, 0.7267]], "relaxed_in": "r²SCAN", "starting_structure": "a calculated one from the Alexandria database"}, "values": {"filled_shells": {"Np 6d": {"electrons_per_atom": 2.3, "centre_eV": null, "lower_mark_eV": null, "upper_mark_eV": -1.6}, "Np 5f": {"electrons_per_atom": 3.9, "centre_eV": -0.71, "lower_mark_eV": -1.9, "upper_mark_eV": -0.1}, "S 3p": {"electrons_per_atom": 4.8, "centre_eV": -1.94, "lower_mark_eV": -3.1, "upper_mark_eV": -0.9}}, "shares_within_0.3_eV_of_the_valence_band_top_percent": {"Np 5f": 71, "S 3p": 27, "Np 6d": 1, "the rest": 1}, "shares_within_0.3_eV_of_the_conduction_band_bottom_percent": {"Np 5f": 87, "S 3p": 6, "Np 6d": 4, "the rest": 3}, "shares_of_the_highest_filled_state_percent": {"Np 5f": 66, "S 3p": 32, "Np 6d": 1, "the rest": 1}, "shares_of_the_lowest_empty_state_percent": {"Np 5f": 90, "S 3p": 4, "Np 6d": 3, "the rest": 3}}, "ground_state": {"method": "r²SCAN", "program": "our DFT code", "energy_above_hull_meV_per_atom": 0, "magnetic_order": "antiferromagnetic"}, "notes_on_the_results": {"notes": ["Part of Np 6d lies far down, among the s bands, which pull its lower mark down to −11.8 eV, and can pull its centre too, which comes out at −4.02 eV, so neither is given as a value."]}, "run_times": {"this_property": ["Our DFT code, r²SCAN single point with density of states (24 atoms, 48 k-points, 360-point k-mesh for the density of states, spin-polarised): 2.9 min on 16 vCPUs (Intel Xeon)."]}}